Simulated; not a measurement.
{"property": "migration barrier of a dopant or an impurity", "host": "HfSiO4", "host_structure": "zircon-type", "guest": "Br", "defect": "interstitial Br", "charge": 1, "unpaired_electrons": 0, "choice_of_charge": "A rough first look in r²SCAN tried the charges +1 and −1. This one was taken as the lowest of those over part of the gap. It needn't be the stable one at a given Fermi level.", "definition": "The highest point of the lowest path that was found on which the guest can travel without end in at least one direction, counted from the defect's lowest form (a form is a relaxed local minimum), at a fixed charge and spin. As for diffusion in equilibrium, the path needn't pass through that form, though a guest that starts there has to get out of it first. The guest may take a host atom's site while that atom stays beside it (within 3.3 Å for the lowest form, unless the path has a lower one, and about 4.7 Å on the way, or 0.3 Å more in the larger cell). It leaves out the energy to form the defect, and any trapping at others.", "method": "Plane-wave PAW DFT in our DFT code, on the host's r²SCAN lattice, with the supercell fixed and all atoms free. Forms were relaxed from many starts and joined by climbing-image elastic bands, in r²SCAN at 420 eV, in 96 sites with one mean-value k-point. The search then went on from its low forms and hops in 324 sites with the Γ point. In all it took 93 relaxations and 55 bands in r²SCAN. r²SCAN's barrier is from single points on the deciding structures, at 520 eV with one mean-value k-point. HSE06's adds to each of those the change from r²SCAN to HSE06 in the 96-site cell, where both relaxed the forms and the bands. HSE06 had no search of its own. The barrier has no spin polarisation. Single points at 420 eV, with the searches' k-points, then tested the lowest form and the highest saddle against r²SCAN's triplet and, if that lay under 2.5 eV above, against a start with opposite spins. Warnings about magnetism can come from those. A charged cell has a uniform background, and no correction, which would nearly cancel in a barrier. There is no zero-point, thermal, spin–orbit or added dispersion term.", "known_errors": "Against measured barriers of interstitials, r²SCAN missed 13 in covalent semiconductors, mostly silicon, by 0.11 eV on average (at worst 0.75 too low); 5 of H, Li and He in TiO₂, SnO₂ and In₂O₃ by 0.42 eV on average (at worst 1.15 too low); and 10 loosely measured ones, most in nitrides, by 0.43 eV on average (at worst 1.15 too low). HSE06 did about as well. None was of a halogen or in HfO₂, ZrO₂ or Al₂O₃, and a measured barrier can include trapping or be along a harder direction. The search can miss a lower form or path. A second one, with other random starts and twice the effort, moved 3 of 97 barriers by over 0.1 eV. VASP, on the same structures, came within 0.02 eV of 18 r²SCAN barriers of closed-shell defects in hosts with a gap, on average, and 0.11 at worst.", "migration_barrier_eV": {"r2SCAN": 0.3, "HSE06": 0.29}, "r2SCAN_barrier_is_for_travel": "along [0 0 1]", "directions": {"about": "These are r²SCAN's as relaxed, and those by extent count from form A. Directions and planes are in the conventional cell, and stand for their equivalents, which together may span more dimensions than one path does. All but the lowest had a lighter search, and so are upper bounds.", "r2SCAN_barriers_by_extent_of_travel_eV": {"along [0 0 1]": 0.3, "in all three dimensions": 0.96}}, "path": {"about": "Structures and energies here are r²SCAN's as relaxed, before the final single points, and energies count from form A. A letter stands for all of a form's copies by symmetry, and a hop may be taken either way. Up to five of the lowest forms are listed, with those on the path. Other atoms than those named may lie well off their sites.", "forms": {"A": {"r2SCAN_energy_eV": 0.0, "is": "Br between the sites. Nearest to the guest are 2 O at 1.98 to 1.99 Å."}, "B": {"r2SCAN_energy_eV": 0.03, "is": "Br between the sites. Nearest to the guest are 2 O at 1.86 to 2.04 Å."}, "C": {"r2SCAN_energy_eV": 0.07, "is": "Br 0.8 Å from a site of O, with a displaced O atom 1.8 Å from it. Nearest to the guest are 1 O at 1.80 Å."}, "D": {"r2SCAN_energy_eV": 0.7, "is": "Br on a site of O, with a displaced O atom 3.3 Å from it. Nearest to the guest are 1 Si at 2.17 Å, 2 Hf at 2.51 to 2.61 Å and 2 O at 2.65 to 2.66 Å."}, "E": {"r2SCAN_energy_eV": 0.72, "is": "Br on a site of O, with a displaced O atom 2.8 Å from it. Nearest to the guest are 1 Si at 2.17 Å, 2 Hf at 2.50 to 2.64 Å and 2 O at 2.66 to 2.67 Å."}}, "hops": [{"hop": 1, "between": ["B", "A"], "largest_moves": "Br by 1.1 Å", "r2SCAN_energies_along_it_eV": [0.03, 0.14, 0.3, 0.08, 0.0], "is_the_highest": true}, {"hop": 2, "between": ["B", "A"], "largest_moves": "Br by 1.1 Å", "r2SCAN_energies_along_it_eV": [0.03, 0.16, 0.09, 0.13, 0.05, 0.0]}], "a_sequence_of_hops_that_repeats": [1, 2], "at_the_highest_saddle": "Nearest to the guest are 1 O at 1.82 Å."}, "r2SCAN_as_relaxed_by_sites_in_the_supercell_eV": {"96": 0.4, "324": 0.3, "96, for the larger cell's form and saddle": 0.4}, "structures": {"about": "The cells are the host's r²SCAN ones. The atoms are those within 4.5 Å of the guest, in Å from it, as r²SCAN relaxed them. The saddle needn't lie beside the lowest form.", "space_group": "I4_1/amd (141)", "conventional_cell_ang": [[6.582, 0.0, 0.0], [0.0, 6.582, 0.0], [0.0, 0.0, 5.971]], "supercell_ang": [[-9.872, 9.872, 8.957], [9.872, -9.872, 8.957], [9.872, 9.872, -8.957]], "lowest_form": ["Br 0.00 0.00 0.00", "O 1.98 -0.12 0.02", "O -1.98 -0.11 -0.04", "Si 1.76 -1.54 -0.89", "Si -1.81 -1.54 0.86", "O -0.58 -1.63 1.94", "O 0.53 -1.62 -1.97", "O -0.50 2.29 1.17", "O 0.45 2.29 -1.21", "Hf 1.67 2.13 0.71", "Hf -1.71 2.13 -0.74", "O 1.64 -2.56 0.35", "O 1.57 0.72 2.54", "O -1.69 -2.56 -0.38", "O -1.61 0.72 -2.57", "Hf 1.62 -1.41 2.30", "Hf -1.66 -1.41 -2.33", "Si 1.65 2.03 -2.27", "Si -1.70 2.03 2.24", "O -1.66 0.73 3.22", "O 1.62 0.73 -3.25", "O 2.86 2.07 -1.19", "O -2.91 2.07 1.16", "O 2.95 -1.54 -1.94", "O -3.00 -1.53 1.91", "O 3.67 -1.35 1.81", "O 3.70 1.97 1.14", "O -3.72 -1.34 -1.83", "Hf -1.71 -1.38 3.77", "Hf 1.67 -1.38 -3.80", "O 0.40 -1.34 4.15", "O -3.74 1.97 -1.17", "O -0.45 -1.34 -4.18", "O 1.66 3.17 2.64", "Si 1.61 1.91 3.68", "O 1.68 4.12 0.35", "O -1.73 4.12 -0.38", "O -1.71 3.17 -2.67", "Si -1.65 1.91 -3.71"], "highest_saddle": ["Br 0.00 0.00 0.00", "O 0.87 1.55 0.39", "O -2.09 -0.39 -1.18", "O 0.38 -2.44 -0.18", "Hf -2.02 1.05 0.98", "Si 2.10 1.13 -0.74", "O -1.91 -1.14 1.28", "O 1.95 -0.16 -1.72", "O 1.67 -1.10 1.95", "Si -1.76 0.91 -2.11", "O -1.76 2.10 -0.98", "O -0.47 0.98 2.71", "Si 1.63 -2.35 0.89", "Hf -1.80 -2.43 -0.64", "Hf 1.72 1.02 2.45", "O 3.08 0.92 0.49", "O -0.45 0.92 -3.09", "O -0.47 -2.30 -2.50", "O 1.90 2.27 -1.82", "Hf 1.64 -2.34 -2.12", "O 2.82 -2.33 -0.21", "O -1.71 3.06 1.31", "Si -1.73 -2.34 2.36", "O 1.72 3.09 2.01", "O -3.92 0.97 0.50", "Hf 1.66 0.99 -3.64", "O -0.47 -2.30 3.39", "O -1.71 -3.56 1.29", "O -2.94 1.00 2.86", "O 0.42 4.24 -0.19", "Si -1.63 0.97 3.86", "O 1.64 -3.55 1.97", "O 1.61 -1.11 -4.00", "O -2.91 1.04 -3.24"]}, "warnings_in_any_run_including_those_set_aside": {"cutoff_below_recommended": "The cutoff of 420 eV is below the recommended 500 eV.", "changed_orbitals": "An atom's p, d or f electrons moved to other orbitals or atoms between two SCF runs.", "neb_end_point": "The last end point is at least 0.032 eV higher than another geometry on the same side of the energy maximum, so the barrier from this end point is underestimated.", "lost_moment": "An atom or the cell lost its initial magnetic moment."}, "run_times": ["a first look at one charge, with several r²SCAN relaxations side by side, in our DFT code (97 atoms): 232 s on 16 vCPUs (AMD EPYC).", "a stretch of the search, which is many r²SCAN relaxations and elastic bands, in our DFT code, 4 runs (97 to 325 atoms): 706 to 6,249 s each on 16 vCPUs (AMD EPYC).", "r²SCAN single point, in our DFT code, 2 runs (97 atoms): 26 to 27 s each on 16 vCPUs (AMD EPYC).", "r²SCAN single point, at the higher cutoff and on the finer mesh, in our DFT code, 5 runs (325 atoms): 140 to 211 s each on 16 vCPUs (AMD EPYC).", "relaxations in r²SCAN and then in HSE06, in our DFT code, 3 runs (97 atoms): 111 to 118 s each on 16 vCPUs (AMD EPYC).", "elastic bands in r²SCAN and then in HSE06, with their ends' relaxations, in our DFT code, 2 runs (97 atoms): 469 to 580 s each on 16 vCPUs (AMD EPYC).", "HSE06 single point, in our DFT code (97 atoms): 82 s on 16 vCPUs (AMD EPYC).", "r²SCAN single points that test a closed shell against spin-polarised states, in our DFT code (325 atoms): 446 s on 16 vCPUs (AMD EPYC).", "r²SCAN and HSE06 single points that test a closed shell against spin-polarised states, in our DFT code, 2 runs (97 atoms): 160 to 266 s each on 16 vCPUs (AMD EPYC)."]}